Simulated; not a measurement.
{"material": "amorphous SiO₂/largely crystalline HfO₂ with an oxide layer of 50% Sm and 50% Sr", "family": "dipole layers between amorphous silica and largely crystalline hafnia", "design": {"dopant": "Sm", "codopant": "Sr", "share": 50}, "added_cations_1e14_per_cm2": {"Sm": 3.63, "Sr": 3.63}, "method": "Learned potentials made this structure. NEP89 quenched the two films, and PET-MAD relaxed them, and then, with every mass set to 25 u, melted the middle of the stack at 5000 K, held it at 3200 K for 4.5 ps, cooled it to 1400 K in 9 ps and then to 100 K, and relaxed it. r²SCAN in our DFT code at 500 eV (PAW, Γ point, dipole correction) then relaxed it for up to 12 steps, towards 0.12 eV/Å. Atoms tagged 0 stayed where the potentials put them, and those tagged 2 moved as one body. The undoped stacks' and crystalline oxides' values were calculated beforehand in our DFT code, with the same PAW files. A threshold shift is the vacuum step of a blank, which is the same stack with a layer of HfO₂, less this stack's. The learned potential is poor for open 4f shells, so it melted Y in place of Sm, and only the DFT relaxation tells the two apart. There Sm is trivalent, with its 4f electrons held in the core, so their levels are left out of the gap.", "check_against_measurements": "This method missed its check: for six elements, differences between mean shifts were 0.32 V off, where 0.25 was allowed and predicting no change gives 0.44. That supports a large change's direction, and not its size. The other quantities are unchecked. No measured shift was compared for Sm. Measured with Sr alone, in other stacks: the most negative of five caps of unknown dose (Kirsch et al., Applied Physics Letters, 2008), whose shifts were 0.25 to 0.6 V in size (Sivasubramani et al., VLSI Symposium 2007).", "limits": "There is no silicon channel, gate metal or fixed charge, and the layer was put at the interface by hand. The potentials have no explicit long-range electrostatics. PET-MAD's energies favour large dipoles more than r²SCAN's do, so it probably exaggerates differences between layers. The slab's free faces can set its gap. The melt's height is fixed by an assumed volume for each oxide, which the added thickness mostly repeats.", "note": "This is one small glass. Its step scatters from glass to glass by 0.6 to 1.2 V, depending on the layer, so only the mean of many is a prediction. A state's shares are as our DFT code divides it among the atoms, and another division would give other shares.", "caution": "Some of these results are doubtful; see the notes after them.", "zero_of_the_shifts": "The blank only adds HfO₂ to HfO₂, which should shift nothing, yet its vacuum step lies 0.26 ± 0.05 V from that of the stack with no layer, for an unknown cause. So the zero of these shifts is unsure by about that much, and those from the blank were mostly more negative than the measured ones.", "threshold_shift_of_all_cells_V": {"mean": -0.923, "standard_error": 0.067, "cells": 128, "mean_from_the_stack_with_no_layer": -0.659}, "r2SCAN": {"vacuum_step_hafnia_less_silica_eV": -0.745, "slab_gap_eV": 4.324, "highest_filled_state_shares": {"O": 0.96, "Si": 0.0, "Hf": 0.04, "Sm": 0.0, "Sr": 0.0}, "lowest_empty_state_shares": {"O": 0.63, "Si": 0.07, "Hf": 0.03, "Sm": 0.16, "Sr": 0.11}, "threshold_shift_V": -0.594, "largest_force_left_eV_per_angstrom": 0.115, "dopants": {"Sm": {"effective_coordination_number": 4.91, "oxygen_bond_angstrom": 2.272, "share_of_its_oxygens_on_Si": 0.56, "share_of_its_oxygens_on_Hf": 0.44}, "Sr": {"effective_coordination_number": 5.52, "oxygen_bond_angstrom": 2.55, "share_of_its_oxygens_on_Si": 0.48, "share_of_its_oxygens_on_Hf": 0.57}}, "Si_O_Si_bridges": 44, "oxygens_on_one_Si": 9, "O_O_bonds": 0}, "structure_from_the_learned_potentials": {"cell_angstrom": [10.5, 10.5, 30.0], "elements": "O Si O O O O Si O O O Si O O O Si O O Si O Si O Si O O O Si O Si Si O Si Si O O O O Si O O O O O Si O O O O O Si Si Si Si O O O O O O O O Si O O Si Si Si O O Si O Si O Hf O O O Hf Hf Hf O O O Hf Hf O O O Hf Hf O O Hf O O O O Hf O O Hf Hf Hf O O O O O O Hf O Hf O O O O O Hf O Hf Hf O Hf O Hf O O O O O O Hf O Hf O O O O O Hf Hf O O O O Sm O Sr Sm O Sr Sm Sr O Sr O O O O O O O Sm", "tags": "101011110110010110111010100010111101110000100001001010100100000101101100222222211122122112121111122112221122211121212121212121212211221212111211111111111111111111", "positions_angstrom": [[9.384, 2.787, 13.201], [9.276, 6.598, 9.175], [1.149, 8.2, 14.784], [2.996, 5.014, 5.458], [8.949, 3.197, 10.392], [1.924, 5.391, 13.544], [0.977, 5.932, 12.31], [3.558, 6.998, 14.96], [1.563, 6.036, 7.189], [8.787, 6.413, 10.722], [2.74, 8.41, 14.818], [9.256, 2.443, 7.742], [2.486, 1.594, 9.182], [0.102, 0.409, 13.34], [8.118, 1.306, 7.631], [2.233, 9.926, 11.244], [4.44, 5.674, 12.805], [5.619, 5.34, 8.729], [4.051, 1.245, 11.197], [3.062, 0.453, 10.212], [10.066, 6.269, 12.958], [3.418, 9.474, 7.712], [6.512, 2.297, 11.327], [8.483, 7.932, 8.656], [6.066, 10.376, 12.315], [4.455, 5.193, 6.161], [5.246, 6.572, 5.798], [1.819, 4.564, 6.525], [9.898, 1.477, 12.401], [4.248, 5.209, 7.818], [5.445, 1.324, 12.113], [0.099, 3.424, 10.553], [3.796, 4.435, 15.125], [9.332, 4.592, 15.15], [0.328, 7.123, 9.121], [6.559, 7.016, 11.979], [2.802, 8.451, 11.788], [0.724, 4.744, 11.251], [0.644, 3.569, 9.029], [4.739, 2.2, 7.875], [10.146, 8.079, 6.747], [4.772, 8.794, 7.136], [8.368, 6.498, 12.345], [6.522, 4.073, 8.21], [7.016, 1.912, 6.597], [3.622, 9.763, 9.314], [6.17, 6.789, 8.256], [8.754, 0.881, 11.397], [5.922, 2.996, 7.119], [5.887, 7.631, 6.883], [7.86, 1.928, 10.496], [8.675, 8.676, 7.231], [4.798, 1.889, 13.483], [8.685, 10.321, 7.28], [0.614, 2.127, 11.428], [0.257, 4.085, 6.422], [2.465, 3.141, 7.046], [7.891, 5.016, 12.886], [2.119, 8.528, 7.565], [7.323, 1.287, 9.046], [10.026, 3.853, 7.875], [3.101, 0.407, 6.979], [5.366, 3.873, 5.859], [5.127, 6.441, 11.533], [0.922, 7.451, 7.628], [8.468, 3.926, 13.95], [5.265, 5.4, 10.297], [9.201, 5.213, 8.276], [3.453, 5.604, 14.093], [4.163, 7.749, 11.206], [3.167, 1.871, 7.727], [7.318, 8.254, 6.393], [9.61, 2.42, 23.013], [8.255, 9.423, 24.473], [3.004, 5.919, 24.483], [8.254, 5.919, 24.475], [9.622, 5.918, 23.006], [6.953, 4.167, 24.112], [9.622, 9.421, 23.004], [9.438, 5.847, 20.893], [4.014, 0.357, 18.832], [1.001, 9.517, 17.305], [1.708, 7.669, 24.113], [6.96, 7.67, 24.104], [1.739, 6.225, 20.049], [8.196, 0.683, 22.523], [5.805, 2.422, 24.541], [2.531, 0.391, 17.176], [8.146, 7.655, 20.317], [2.946, 4.162, 22.532], [1.285, 3.944, 19.202], [1.7, 0.671, 24.12], [8.979, 4.397, 18.696], [7.003, 5.939, 20.156], [4.223, 7.86, 18.824], [7.012, 8.184, 18.475], [5.508, 9.39, 19.266], [0.552, 2.42, 24.542], [5.475, 4.167, 22.728], [5.163, 2.316, 18.629], [2.878, 4.325, 20.319], [4.37, 5.92, 23.01], [0.226, 4.167, 22.73], [5.814, 5.925, 24.533], [3.945, 1.961, 16.883], [9.202, 2.392, 20.905], [2.959, 7.672, 22.529], [5.474, 0.674, 22.728], [4.358, 2.421, 23.019], [1.418, 1.399, 15.877], [2.792, 0.515, 20.44], [4.129, 5.902, 20.916], [5.816, 9.418, 24.534], [9.085, 0.306, 18.676], [5.485, 7.671, 22.716], [3.24, 9.615, 15.752], [6.953, 0.672, 24.112], [6.904, 9.47, 20.683], [4.37, 9.421, 23.012], [0.125, 9.57, 19.107], [2.996, 2.422, 24.501], [3.052, 7.624, 20.429], [8.197, 4.161, 22.524], [8.047, 4.169, 20.42], [0.563, 5.923, 24.537], [1.705, 9.202, 20.363], [3.004, 9.423, 24.484], [1.477, 0.896, 19.006], [0.226, 0.674, 22.729], [2.945, 0.683, 22.534], [7.633, 9.624, 16.901], [4.19, 9.461, 20.936], [1.702, 4.167, 24.119], [8.247, 2.422, 24.492], [0.595, 5.798, 17.066], [0.237, 7.67, 22.72], [3.77, 2.377, 20.699], [8.21, 7.672, 22.519], [8.044, 0.76, 20.335], [0.085, 5.642, 18.964], [9.42, 9.525, 20.894], [0.562, 9.417, 24.536], [7.273, 3.154, 14.68], [9.766, 7.669, 19.039], [5.308, 2.876, 15.348], [6.242, 3.358, 17.348], [2.47, 1.072, 13.455], [10.04, 6.701, 15.312], [6.488, 0.454, 18.35], [5.634, 5.962, 18.214], [6.445, 8.746, 13.561], [2.068, 3.78, 16.87], [9.085, 8.448, 16.206], [8.585, 2.808, 16.878], [1.684, 7.289, 11.738], [6.264, 9.173, 15.631], [8.555, 0.594, 15.942], [4.053, 4.107, 18.725], [8.325, 7.73, 13.451], [3.217, 8.946, 13.305], [6.752, 2.53, 20.027], [10.388, 10.127, 15.416]]}, "structure_after_r2SCAN": {"cell_angstrom": [10.5, 10.5, 30.0], "elements": "O Si O O O O Si O O O Si O O O Si O O Si O Si O Si O O O Si O Si Si O Si Si O O O O Si O O O O O Si O O O O O Si Si Si Si O O O O O O O O Si O O Si Si Si O O Si O Si O Hf O O O Hf Hf Hf O O O Hf Hf O O O Hf Hf O O Hf O O O O Hf O O Hf Hf Hf O O O O O O Hf O Hf O O O O O Hf O Hf Hf O Hf O Hf O O O O O O Hf O Hf O O O O O Hf Hf O O O O Sm O Sr Sm O Sr Sm Sr O Sr O O O O O O O Sm", "tags": "101011110110010110111010100010111101110000100001001010100100000101101100222222211122122112121111122112221122211121212121212121212211221212111211111111111111111111", "positions_angstrom": [[9.342, 2.693, 13.165], [9.276, 6.598, 9.175], [1.071, 8.186, 14.729], [2.996, 5.014, 5.458], [8.936, 3.199, 10.387], [1.872, 5.468, 13.552], [0.935, 5.959, 12.29], [3.524, 7.076, 14.962], [1.563, 6.036, 7.189], [8.755, 6.396, 10.701], [2.643, 8.452, 14.777], [9.256, 2.443, 7.742], [2.486, 1.594, 9.182], [0.12, 0.35, 13.252], [8.118, 1.306, 7.631], [2.2, 9.917, 11.208], [4.4, 5.715, 12.827], [5.619, 5.34, 8.729], [4.063, 1.211, 11.172], [3.048, 0.449, 10.207], [10.018, 6.322, 12.894], [3.418, 9.474, 7.712], [6.513, 2.285, 11.331], [8.483, 7.932, 8.656], [6.076, 10.366, 12.322], [4.455, 5.193, 6.161], [5.246, 6.572, 5.798], [1.819, 4.564, 6.525], [9.904, 1.426, 12.337], [4.248, 5.209, 7.818], [5.439, 1.301, 12.099], [0.084, 3.427, 10.55], [3.715, 4.507, 15.15], [9.396, 4.472, 15.116], [0.328, 7.123, 9.121], [6.549, 6.931, 11.924], [2.776, 8.443, 11.736], [0.726, 4.732, 11.262], [0.644, 3.569, 9.029], [4.739, 2.2, 7.875], [10.146, 8.079, 6.747], [4.772, 8.794, 7.136], [8.307, 6.464, 12.333], [6.522, 4.073, 8.21], [7.016, 1.912, 6.597], [3.622, 9.763, 9.314], [6.17, 6.789, 8.256], [8.761, 0.842, 11.328], [5.922, 2.996, 7.119], [5.887, 7.631, 6.883], [7.856, 1.922, 10.492], [8.675, 8.676, 7.231], [4.752, 1.875, 13.443], [8.685, 10.321, 7.28], [0.606, 2.113, 11.385], [0.257, 4.085, 6.422], [2.465, 3.141, 7.046], [7.915, 4.951, 12.867], [2.119, 8.528, 7.565], [7.323, 1.287, 9.046], [10.026, 3.853, 7.875], [3.101, 0.407, 6.979], [5.366, 3.873, 5.859], [5.095, 6.416, 11.514], [0.922, 7.451, 7.628], [8.477, 3.854, 13.934], [5.201, 5.366, 10.282], [9.201, 5.213, 8.276], [3.394, 5.671, 14.108], [4.16, 7.746, 11.191], [3.167, 1.871, 7.727], [7.318, 8.254, 6.393], [9.414, 2.377, 23.016], [8.059, 9.381, 24.476], [2.808, 5.877, 24.486], [8.059, 5.876, 24.478], [9.427, 5.876, 23.009], [6.758, 4.124, 24.115], [9.427, 9.378, 23.008], [9.255, 5.798, 20.898], [3.818, 0.304, 18.834], [0.88, 9.476, 17.306], [1.512, 7.626, 24.116], [6.764, 7.627, 24.108], [1.559, 6.177, 20.074], [8.001, 0.641, 22.526], [5.609, 2.379, 24.544], [2.343, 0.413, 17.214], [7.964, 7.608, 20.327], [2.751, 4.119, 22.535], [1.117, 3.898, 19.21], [1.504, 0.629, 24.123], [8.802, 4.361, 18.704], [6.822, 5.891, 20.172], [4.041, 7.815, 18.83], [6.843, 8.141, 18.522], [5.319, 9.342, 19.299], [0.357, 2.377, 24.546], [5.28, 4.124, 22.731], [4.992, 2.291, 18.68], [2.704, 4.291, 20.331], [4.175, 5.877, 23.014], [0.031, 4.124, 22.733], [5.619, 5.882, 24.536], [3.791, 1.95, 16.919], [9.025, 2.338, 20.896], [2.763, 7.629, 22.532], [5.278, 0.631, 22.732], [4.162, 2.378, 23.023], [1.219, 1.463, 15.954], [2.595, 0.469, 20.449], [3.948, 5.866, 20.918], [5.62, 9.376, 24.538], [8.893, 0.236, 18.644], [5.29, 7.629, 22.72], [3.037, 9.751, 15.636], [6.757, 0.63, 24.115], [6.712, 9.424, 20.718], [4.174, 9.379, 23.016], [-0.056, 9.504, 19.097], [2.8, 2.38, 24.504], [2.867, 7.576, 20.439], [8.001, 4.118, 22.527], [7.864, 4.118, 20.432], [0.367, 5.88, 24.54], [1.522, 9.156, 20.343], [2.808, 9.38, 24.488], [1.282, 0.87, 19.02], [0.031, 0.631, 22.732], [2.75, 0.641, 22.537], [7.46, 9.619, 16.976], [3.998, 9.419, 20.939], [1.506, 4.124, 24.122], [8.051, 2.379, 24.495], [0.472, 5.786, 17.122], [0.041, 7.628, 22.723], [3.597, 2.332, 20.686], [8.014, 7.629, 22.522], [7.863, 0.709, 20.34], [-0.088, 5.59, 19.0], [9.241, 9.501, 20.88], [0.367, 9.374, 24.539], [7.262, 3.155, 14.702], [9.594, 7.617, 19.056], [5.233, 2.869, 15.369], [6.142, 3.322, 17.439], [2.466, 0.992, 13.522], [9.921, 6.691, 15.317], [6.305, 0.428, 18.426], [5.471, 5.928, 18.227], [6.238, 8.663, 13.631], [1.927, 3.801, 16.875], [8.907, 8.452, 16.273], [8.517, 2.774, 16.909], [1.665, 7.281, 11.671], [6.059, 9.092, 15.762], [8.284, 0.581, 15.911], [3.878, 4.084, 18.729], [8.193, 7.639, 13.514], [3.173, 8.928, 13.26], [6.558, 2.49, 20.089], [10.212, 10.16, 15.391]]}, "notes_on_the_results": {"known_limit": "Where our DFT code holds a lanthanide's 4f shell in the core, it uses pslibrary's PAW files with an added f projector. That projector was set by agreement with VASP, so a repeat in VASP isn't wholly independent. "}, "run_times": ["melt and quench of 2 cells with the learned potential PET-MAD, 64 runs (162 atoms): 2,085 to 5,682 s each on 4 vCPUs (AMD EPYC, Intel Xeon).", "r²SCAN relaxation in our DFT code, 128 runs (162 atoms): 158 to 825 s each on 16 vCPUs (AMD EPYC, Intel Xeon).", "HSE06 single point in our DFT code, 4 runs (162 atoms): 717 to 1,024 s each on 16 vCPUs (Intel Xeon)."]}